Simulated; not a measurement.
{"formula": "Ba5Si2Te", "space_group": "I4/mcm", "property": "band gap", "method": {"name": "HSE06, without phonons or spin–orbit coupling", "program": "dft", "known_error": "In our tests HSE06 left no gap in two magnets that are measured to have one of about 1 eV or more."}, "notes": ["The calculation keeps the crystal's symmetry, so it could miss a gap that needs orbitals or charges to order, or atoms to pair."], "caution": "Some of these results are doubtful; see the notes after them.", "structure": {"cell": {"a": 8.776, "c": 16.099}, "sites": [["Ba", "4c", 0, 0, 0], ["Ba", "16l", 0.1707, 0.6707, 0.1399], ["Si", "8h", 0.3956, 0.8956, 0], ["Te", "4a", 0, 0, 0.25]], "relaxed_in": "r²SCAN", "starting_structure": "a calculated one from the Alexandria database"}, "values": {"band_gap_eV": 0.0}, "ground_state": {"method": "r²SCAN", "program": "dft", "energy_above_hull_meV_per_atom": 78, "band_gap_eV": 0.0, "band_gap_with_spin_orbit_eV": 0.0, "magnetic_order": "ferromagnetic"}, "notes_on_the_results": {"notes": ["Neither spin has a gap at the Fermi level in HSE06.", "HSE06's run for the gap ends with other moments than the ground state's: the net moment per formula unit goes from 1.27 to 0.18 μB.", "The remaining notes are on the crystal's structure and ground state.", "DFT often gives a metal weak moments that the real one lacks, so this one's may not be real."]}, "run_times": {"this_property": ["HSE06 single point with band energies (16 atoms, 3×3×3 k-mesh, bands at 8 k-points, spin-polarised): 59 s on 16 vCPUs (AMD EPYC)."]}}